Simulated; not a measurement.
{"formula": "KLiPbSe2", "space_group": "C2/m", "property": "electric field gradients and quadrupole couplings", "method": {"name": "r²SCAN+rVV10", "program": "dft", "known_error": "In our tests on 74 crystals, 83 quadrupole couplings of various elements lay typically 10% from the measured ones, and within 25% four times in five, though small ones can be far off."}, "notes": ["The gradients are for atoms at rest. Vzz is the tensor's principal value of largest size. A coupling is the size of eQVzz/h, for the isotope's tabulated quadrupole moment Q (Stone, IAEA, INDC(NDS)-0833, 2021). A site's number counts its element's sites in the structure's order.", "Spin–orbit coupling is left out, which can move the gradients at and beside Pb. In our tests it moved some heavy elements' by next to nothing, and Bi's in Bi₂Se₃ by over half.", "We haven't compared a gradient at Pb with measurement, so the known error doesn't cover it.", "The remaining notes are on the crystal's structure and ground state.", "Without spin–orbit coupling, the gap in r²SCAN+rVV10 of a compound of Pb, Bi or Po can be far wider than the real one, as it is in PbTe and Bi₂Te₃.", "With spin–orbit coupling a gap in r²SCAN+rVV10 is usually too narrow, so it needn't be nearer the real one than the gap without."], "caution": "The crystal's structure or ground state is in some doubt; see the notes after the results.", "structure": {"cell": {"a": 15.182, "b": 4.343, "c": 8.814, "beta": 82.56}, "sites": [["K", "4i", 0.1954, 0, 0.201], ["Li", "4i", 0.1901, 0, 0.5794], ["Pb", "4i", 0.4648, 0, 0.2408], ["Se", "4i", 0.1355, 0, 0.8662], ["Se", "4i", 0.3632, 0, 0.5265]], "relaxed_in": "r²SCAN+rVV10", "starting_structure": "a calculated one from the Alexandria database"}, "values": {"sites": {"K": {"Vzz_1e21_V_per_m2": -1.19, "asymmetry": 0.58, "isotope": "39K", "quadrupole_coupling_size_MHz": 1.74, "highest_NQR_line_MHz": 0.918}, "Li": {"Vzz_1e21_V_per_m2": -0.046, "asymmetry": 0.59, "Vzz_axis": "along b", "isotope": "7Li", "quadrupole_coupling_size_MHz": 0.044, "highest_NQR_line_MHz": 0.023}, "Pb": {"Vzz_1e21_V_per_m2": -21.8, "asymmetry": 0.07}, "Se1": {"Vzz_1e21_V_per_m2": -16.2, "asymmetry": 0.42}, "Se2": {"Vzz_1e21_V_per_m2": 16.1, "asymmetry": 0.22}}}, "ground_state": {"method": "r²SCAN+rVV10", "program": "dft", "energy_above_hull_meV_per_atom": 55, "magnetic_order": "none"}, "notes_on_the_results": {"notes": ["The remaining notes are on the crystal's structure and ground state.", "The crystal's relaxation moved far from the starting structure."]}, "run_times": {"this_property": ["r²SCAN+rVV10 single point with electric field gradients (10 atoms, 144 k-points): 13 s on 16 vCPUs (Intel Xeon)."]}}